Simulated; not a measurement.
{"formula": "SnI4", "space_group": "P-43m", "property": "electric field gradients and quadrupole couplings", "method": {"name": "r²SCAN+rVV10", "program": "dft", "known_error": "In our tests on 74 crystals, 83 quadrupole couplings of various elements lay typically 10% from the measured ones, and within 25% four times in five, though small ones can be far off."}, "notes": ["The gradients are for atoms at rest. Vzz is the tensor's principal value of largest size. A coupling is the size of eQVzz/h, for the isotope's tabulated quadrupole moment Q (Stone, IAEA, INDC(NDS)-0833, 2021).", "Spin–orbit coupling is left out, which can move the gradients at and beside Sn and I. In our tests it moved some heavy elements' by next to nothing, and Bi's in Bi₂Se₃ by over half.", "The remaining notes are on the crystal's structure and ground state.", "A real form can lie above another if it is made at high pressure or temperature. DFT can also misrank two forms, as r²SCAN puts rutile above anatase, and hcp Co above bcc.", "With spin–orbit coupling a gap in r²SCAN+rVV10 is usually too narrow, so it needn't be nearer the real one than the gap without."], "caution": "The crystal's structure or ground state is in some doubt; see the notes after the results.", "structure": {"cell": {"a": 6.084}, "sites": [["Sn", "1a", 0, 0, 0], ["I", "4e", 0.2549, 0.2549, 0.2549]], "relaxed_in": "r²SCAN+rVV10", "starting_structure": "a calculated one from the Materials Project"}, "values": {"sites": {"Sn": {"Vzz_1e21_V_per_m2": 0.0}, "I": {"Vzz_1e21_V_per_m2": 85.7, "asymmetry": 0.0, "Vzz_axis": "along ⟨111⟩ (towards a neighbouring Sn)", "isotope": "127I", "quadrupole_coupling_size_MHz": 1426, "highest_NQR_line_MHz": 428}}}, "ground_state": {"method": "r²SCAN+rVV10", "program": "dft", "energy_above_hull_meV_per_atom": 31, "magnetic_order": "none"}, "notes_on_the_results": {"notes": ["Among the atoms of I, Vzz lies along 4 different directions.", "By Löwdin's projections, I's p orbital along the axis of Vzz holds 1.35 electrons, and the two across it 1.92 each on average. These counts move charge from anions to cations, so they compare only between sites with like neighbours, and to about 0.03 electron. In our tests such counts followed large changes of a gradient, but not always those of about 10%.", "The remaining notes are on the crystal's structure and ground state.", "The crystal lies 31 meV per atom above another structure of this formula, a measured one (COD 2310817) in space group Pa-3.", "In our tests on crystals of molecules, so narrow a gap in r²SCAN+rVV10 was typically 25 to 40% narrower than HSE06's, which may itself be too narrow."]}, "run_times": {"this_property": ["r²SCAN+rVV10 single point with electric field gradients (5 atoms, 256 k-points): 10 s on 4 vCPUs (Intel Xeon).", "r²SCAN+rVV10 single point (5 atoms, 256 k-points): 23 s on 4 vCPUs (Intel Xeon).", "Together these used 2.2 vCPU-minutes."]}}